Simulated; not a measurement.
{"material": "amorphous Si₆₈B₁₇La₁₅ oxynitride with 60% N", "nominal_atomic_percent": {"B": 7.04, "La": 6.21, "N": 35.16, "O": 23.44, "Si": 28.15}, "how_its_cells_were_made": "The learned potential PET-MAD-S 1.6 cooled 6 melts of about 100 atoms (starting temperature 3800 to 4200 K) at 110 to 120 K/ps, with its pressure corrected to DFT's, to 45% of their starting temperature, and then to 300 K in a few ps. VASP, in r²SCAN+rVV10 without spin, then relaxed each glass's atoms and volume at 0 K. Springs kept the hot anions from pairing. So fast a quench leaves more disorder than a real glass has, and the composition may really crystallise or unmix.", "caution": "Some of these results are doubtful; see the notes after them.", "cell": "Number 3 of 6. One cell's values scatter about the glass's.", "atoms_in_the_cell": {"B": 7, "La": 6, "N": 35, "O": 23, "Si": 28}, "structure": {"method": "A learned potential's quench, last relaxed in r²SCAN+rVV10 by our DFT code.", "cubic_cell_side_angstrom": 10.982, "positions_angstrom": {"B": [[3.37, 8.21, 0.83], [10.62, 7.89, 6.78], [2.06, 1.89, 7.32], [10.15, 9.14, 0.25], [3.25, 10.83, 8.1], [8.16, 1.31, 7.64], [9.19, 4.72, 4.17]], "La": [[6.92, 2.86, 10.48], [9.18, 5.95, 9.69], [2.87, 1.93, 1.53], [6.31, 4.05, 7.06], [1.1, 4.06, 4.33], [10.86, 2.05, 9.65]], "N": [[5.4, 9.66, 10.53], [1.42, 6.72, 1.94], [1.18, 2.65, 6.47], [7.15, 4.9, 9.07], [9.53, 3.8, 3.03], [1.29, 5.41, 6.94], [3.54, 7.02, 6.66], [2.94, 5.79, 4.06], [3.77, 10.35, 4.66], [9.98, 6.89, 7.55], [3.78, 8.25, 2.33], [8.57, 0.96, 8.87], [5.63, 7.56, 8.55], [5.6, 5.73, 5.4], [3.53, 4.07, 5.93], [2.24, 10.77, 2.39], [2.55, 2.82, 8.42], [6.77, 3.4, 1.73], [3.51, 0.53, 9.36], [10.08, 5.5, 5.06], [2.76, 9.33, 0.17], [5.33, 0.8, 1.68], [0.21, 9.1, 1.19], [1.01, 3.72, 1.84], [7.75, 4.72, 4.24], [9.56, 3.17, 0.1], [4.49, 5.21, 9.37], [10.24, 8.41, 5.43], [1.89, 8.45, 4.04], [10.52, 5.63, 0.84], [3.54, 9.41, 8.31], [1.06, 8.28, 6.9], [7.18, 1.98, 3.72], [2.7, 0.63, 7.02], [7.77, 1.83, 6.51]], "O": [[2.2, 6.88, 9.04], [5.42, 9.22, 6.61], [4.59, 2.91, 3.31], [7.5, 0.11, 0.22], [1.14, 0.66, 0.19], [5.3, 2.03, 5.64], [6.75, 7.06, 10.58], [7.9, 7.24, 4.74], [6.41, 9.19, 1.87], [2.18, 5.02, 10.8], [7.72, 9.25, 9.27], [5.4, 2.42, 8.56], [9.52, 7.91, 0.29], [9.86, 7.3, 2.95], [6.2, 6.59, 2.79], [3.76, 7.08, 0.21], [1.08, 10.6, 5.18], [4.16, 2.68, 10.82], [9.85, 10.21, 10.4], [9.94, 4.25, 7.9], [6.54, 10.78, 4.99], [2.75, 1.81, 4.55], [5.52, 8.49, 4.21]], "Si": [[6.38, 8.46, 9.76], [2.53, 0.35, 5.36], [4.08, 2.77, 4.87], [2.48, 7.11, 3.19], [6.81, 1.36, 5.22], [2.95, 9.62, 3.32], [1.23, 5.25, 1.09], [6.77, 6.13, 4.3], [2.16, 3.92, 7.11], [3.96, 2.21, 9.3], [5.31, 9.78, 5.14], [6.1, 10.51, 0.92], [9.5, 7.21, 4.52], [10.47, 5.41, 6.92], [7.8, 3.45, 3.06], [3.81, 9.93, 9.95], [5.93, 6.04, 9.42], [5.55, 8.08, 2.67], [10.72, 7.34, 1.55], [8.36, 10.6, 9.89], [4.5, 8.22, 7.49], [1.48, 10.23, 0.98], [10.25, 3.95, 1.43], [3.94, 5.8, 5.45], [5.92, 2.12, 2.52], [0.88, 8.97, 5.3], [2.0, 6.96, 7.42], [3.21, 6.03, 10.02]]}}, "density": {"method": "The volume that VASP's r²SCAN+rVV10 gave after the learned potential's quench.", "known_error": "It was 4% from the measured density (root mean square) in 45 oxide glasses and dense films.", "g_per_cm3": 3.2}, "thermal_conductivity": {"method": "Calculated by the harmonic theory of Allen and Feldman, in r²SCAN+rVV10 without spin, by our plane-wave PAW DFT code. That relaxed the cell's atoms again at its volume, to 0.003 eV/Å, and found its force constants by perturbation theory, at 500 eV and Γ. They were interpolated to 4×4×4 wavevectors, with the long-ranged forces of the Born charges. A mode's diffusivity sums its couplings to the others by the heat flux, and we gave that sum's delta function a Gaussian's standard deviation of 1.7 meV, which is four spacings of the lower half of the modes. The modes have Bose–Einstein statistics, and the structure is frozen at every temperature. Anharmonicity, the long free paths of sound waves, any electrons' heat and a film's interfaces are left out.", "known_error": "It usually reads low, and it failed its check on films. For about 55 bulk oxide glasses at room temperature, it gave a median 0.8 of the measured value, and 0.65 to 1.1 for eight in ten. About a quarter of those were measured as diffusivities, which we multiplied by our own heat capacities. For 19 oxide and nitride films the median was 0.8 too, but that range was 0.5 to 1.6, and it predicted the changes between one laboratory's films no better than assuming none. In–Zn and In–Ga–Zn oxides read 0.45 to 0.75, and no oxide of Hf or Zr could be checked. Other temperatures are nearly unchecked, and the cold values can be much lower still, as Si₃N₄'s was at 100 K.", "at_300_k_w_per_m_k": 0.778, "along_x_y_and_z_at_300_k_w_per_m_k": [0.714, 0.775, 0.844], "by_temperature_w_per_m_k": {"100 K": 0.344, "150 K": 0.502, "200 K": 0.621, "250 K": 0.71, "300 K": 0.778, "400 K": 0.87, "500 K": 0.927, "600 K": 0.963}}, "dielectric_response": {"method": "Perturbation theory in r²SCAN+rVV10 by our DFT code, on a shifted 2×2×2 mesh, with the ions' part from the harmonic modes at Γ. One soft mode can dominate that part in a cell.", "known_error": "These weren't themselves checked against measurements. In 356 oxide cells both constants were a median 2% above those of a method in VASP, whose static constant erred by about 25% against measured oxides. That one was 1.6 to 1.8 times too high for five of nine films with much La or Zr, and only 0.4 to 0.6 of the four highest measured constants, those of Nb₂O₅, SrTa₂O₆, LaLuO₃ and a bismuth borate.", "electronic_dielectric_constant": 3.39, "static_dielectric_constant": 9.35, "mean_born_charges_e": {"B": 1.88, "La": 3.88, "N": -2.3, "O": -1.93, "Si": 3.16}}, "notes_on_the_results": {"caution": ["In this cell, as last relaxed in r²SCAN+rVV10 by our DFT code, boron has only two neighbours within 2 Å at 1 of 7 sites. The learned potential's fast quench often leaves such atoms, which a real glass needn't have. In r²SCAN+rVV10, cells with them typically have a harmonic mode at 1,800 to 2,100 cm⁻¹, which cells without them lack."]}, "run_times": ["r²SCAN+rVV10 relaxation, perturbation theory with a field and Allen–Feldman sums in our DFT code (99 atoms): 443 s on 16 vCPUs (AMD EPYC)."]}